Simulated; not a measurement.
{"formula": "TiVCu", "space_group": "P4/nmm", "property": "magnetic moments under pressure", "method": {"name": "r²SCAN, from cells of slightly less and more volume with the shape and atoms relaxed, at 0 K", "program": "dft", "known_error": "In our tests of r²SCAN on three strongly magnetic metals, the net moment's fall with pressure was within 12% of the measured one in two of them, but three times too small in YFe₂, and in 29 crystals whose d ln m/d ln V was 1 or more, another meta-GGA found no magnetic order in half, and typically differed by a factor of two in the rest."}, "notes": ["r²SCAN can give V, Cr or Mn moments that are too large, or that the real metal lacks, and may then make it far too soft. In one test, on ten metals in which a third or more of the atoms were of those elements and had at least 1 μB, three bulk moduli were 24 to 43% below the measured ones, and the rest within 18%.", "The remaining notes are on the crystal's structure and ground state.", "r²SCAN can give a metal moments that are too large, or that the real one lacks, and can choose the wrong order."], "caution": "The crystal's structure or ground state is in some doubt; see the notes after the results.", "structure": {"origin_choice": 2, "cell": {"a": 3.108, "c": 8.7}, "sites": [["Ti", "2c", 0.25, 0.25, 0.2382], ["V", "2c", 0.25, 0.25, 0.5802], ["Cu", "2c", 0.25, 0.25, 0.9269]], "relaxed_in": "r²SCAN", "starting_structure": "a calculated one from the Alexandria database"}, "values": {"log_moment_slope_with_log_volume": 7.13, "hydrostatic_bulk_modulus_GPa": 122}, "ground_state": {"method": "r²SCAN", "program": "dft", "energy_above_hull_meV_per_atom": 0, "magnetic_order": "antiferromagnetic"}, "notes_on_the_results": {"notes": ["With 2% less and more volume (steps of 0.02 in ln V), and the shape and atoms relaxed, in the same magnetic order, the pressure changes by +2.57 and −2.31 GPa, which is a bulk modulus of 122 GPa. Each 1% of volume changes a by 0.32% and c by 0.37%.", "The integral of the spin density's size, which is 0.54 μB per atom, changes by −14.87% when squeezed and by +13.66% when stretched, so d ln m/d ln V is 7.13.", "The remaining notes are on the crystal's structure and ground state.", "In its magnetic order, a distortion strains the crystal by up to 0.7%, which is averaged out in the structure that is given."]}, "run_times": {"this_property": ["r²SCAN relaxation in a fixed cell, 8 runs (12 atoms, 512 k-points, spin-polarised): from 31 s (3 steps) to 52 s (4 steps) on 16 vCPUs (AMD EPYC), summing to 5.4 min."]}}